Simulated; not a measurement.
{"formula": "Sr4Pd3Ge", "space_group": "Pmm2", "property": "orbital make-up of the electronic states", "method": {"name": "r²SCAN, with Löwdin's projections of the states", "program": "our DFT code", "known_error": "In our tests on 61 crystals, our DFT code and VASP agreed within 0.05 eV on a centre and 1 point on a share nine times in ten, but another choice of orbitals often changes a share by 10 to 60% of itself, and typically moves a centre by 0.1 eV, or by 0.3 for an early metal's d and 0.7 for a metal's p."}, "notes": ["Our DFT code projects the states on free atoms' orbitals, made orthogonal by Löwdin's method, and our own script averages over energy, so counts and shares are approximate.", "A shell's centre is the mean energy of the middle 80% of its filled states, over all its element's atoms, and its marks are the means around their 10% and 90% points. Its count includes its share of the bonds, so a formally empty shell has one too.", "Energies are from the Fermi level, and states are counted down to −12 eV, or −17 for Ge 4s and Ge 4p. A shell may have gaps between its marks, so its centre is a mean and needn't be a level. Weight in a distant band can pull a mark far out, and the centre too.", "Densities of states are of both spins, and are converged to about 5%, except beside narrow peaks and in dips. Those at the Fermi level are averaged over about 0.1 eV, so beside a steep edge they take in its tail.", "The rest of the states lies in shells that aren't named, such as most elements' outer s, or in no orbital, as between the atoms. Most metals' empty p shells aren't projected on, so their neighbours' counts and shares take in part of that weight.", "The empty d shell of Sr is projected on for the shares, and not for the counts.", "The d shell of Sr is wide enough to take in part of the neighbours' states, so its weight at the Fermi level can be too high."], "values": {"filled_shells": {"Pd 4d": {"electrons_per_atom": 9.6, "centre_eV": -2.62, "lower_mark_eV": -3.4, "upper_mark_eV": -1.5}, "Ge 4s": {"electrons_per_atom": 1.7, "centre_eV": -8.24, "lower_mark_eV": -8.8, "upper_mark_eV": -4.1}, "Ge 4p": {"electrons_per_atom": 3.7, "centre_eV": -1.85, "lower_mark_eV": -3.8, "upper_mark_eV": -0.2}}, "states_at_the_fermi_level_per_eV_per_atom": 0.47, "mean_states_per_eV_per_atom_in_ranges_from_the_fermi_level": {"−1.5 to 0 eV": 0.6, "−0.3 to 0 eV": 0.58, "0 to 0.3 eV": 0.5, "0 to 1.5 eV": 0.54}, "shares_at_the_fermi_level_percent": {"Sr 4d": 36, "Ge 4p": 29, "Pd 4d": 13, "the rest": 21}, "states_at_the_fermi_level_per_eV_per_atom_of_its_element": {"Sr 4d": 0.34, "Pd 4d": 0.16, "Ge 4s": 0.012, "Ge 4p": 1.11}}, "structure": {"cell": {"a": 4.455, "b": 4.545, "c": 11.216}, "sites": [["Sr", "1a", 0, 0, 0], ["Sr", "1b", 0, 0.5, 0.2893], ["Sr", "1c", 0.5, 0, 0.5077], ["Sr", "1d", 0.5, 0.5, 0.7796], ["Pd", "1a", 0, 0, 0.7135], ["Pd", "1b", 0, 0.5, 0.5722], ["Pd", "1c", 0.5, 0, 0.1888], ["Ge", "1d", 0.5, 0.5, 0.0933]], "relaxed_in": "r²SCAN", "starting_structure": "a calculated one from the Alexandria database"}, "ground_state": {"method": "r²SCAN", "program": "our DFT code", "energy_above_hull_meV_per_atom": 43, "magnetic_order": "none"}, "notes_on_the_results": {"notes": ["Within 1.5 eV of the Fermi level the density of states, per eV and atom and averaged over about 0.1 eV, is highest (1.05) at −1.40 eV. Within 1.5 eV of the Fermi level it is lowest (0.30) at +0.40 eV."]}, "run_times": {"this_property": ["Our DFT code, r²SCAN single point with density of states, 2 runs (8 atoms, 256 k-points, 1,350-point k-mesh for the density of states): 49 to 53 s each on 16 vCPUs (AMD EPYC).", "Of these, the runs added for the analysis of the shells (methods run: r²SCAN) used 13 vCPU-minutes.", "Of these, the runs added for the analysis of the Fermi level (methods run: r²SCAN) used 14 vCPU-minutes.", "A calculation may also rest on runs that weren't added for it."]}}